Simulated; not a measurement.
{"formula": "Hf6Pd7Ga16", "space_group": "Fm-3m", "property": "vacancy", "of": {"defect": "Pd vacancy", "site": ["Pd", "4a", 0, 0, 0], "charge": 0}, "method": {"name": "r²SCAN supercell, relaxed in a fixed cell", "program": "dft", "known_error": "In 25 pure metals the vacancy's energy was 0.3 eV from the measured one on average and up to 1.1 eV off; no alloy or metallic compound was checked, and of magnetic compounds only two oxides, whose O vacancies were 0.3 and 0.9 eV too high."}, "notes": ["It is in a supercell of 58 atoms that repeats every 8.7 Å.", "In the compound the chemical potential of Pd is at most its element's, and wherever it is lower, the vacancy costs less by as much.", "An element's sites are numbered in the order in which the structure lists them.", "The values leave out spin–orbit coupling."], "structure": {"cell": {"a": 12.35}, "sites": [["Hf", "24e", 0.3145, 0, 0], ["Pd", "4a", 0, 0, 0], ["Pd", "24d", 0, 0.25, 0.25], ["Ga", "32f", 0.1217, 0.1217, 0.1217], ["Ga", "32f", 0.3394, 0.3394, 0.3394]], "relaxed_in": "r²SCAN", "starting_structure": "a calculated one from the Materials Project"}, "values": {"formation_energy_with_its_atom_put_in_its_element_eV": 1.16, "the_same_with_no_atom_moved_eV": 1.81, "element_as": "fcc Pd (space group Fm-3m, ferromagnetic in r²SCAN, unlike the real metal; the moments lower that metal by about 10 meV per Pd atom)", "change_of_net_moment_muB": 0.0}, "ground_state": {"method": "r²SCAN", "program": "dft", "energy_above_hull_meV_per_atom": 52, "magnetic_order": "none"}, "notes_on_the_results": {"notes": ["Of the sites that DFT relaxed, the cheapest is Pd1.", "Relaxing moves the nearest atoms: 8 Ga by 0.12 Å inwards on average.", "A learned potential (PET-OMat) gave DFT its first guesses. It also pushed the atoms around this vacancy to look for other minima, and the lowest that it reached in that way led DFT to the form that counts. Such a search can miss a still lower one. Also relaxed: Pd1 from its first guess, 0.27 eV higher (its largest move is Ga's 0.18 Å); Pd2, 0.84 eV higher (its largest move is Ga's 0.24 Å). That comparison is only on the relaxation's coarser k-points."]}, "run_times": {"this_property": ["The learned potential PET-OMat, relaxations of a supercell with a vacancy (57 atoms, 2 defect positions): 49 s on 16 vCPUs (AMD EPYC).", "r²SCAN relaxation in a fixed cell, 4 runs (25 k-points): from 24 s (57 atoms, 5 steps) to 1.8 min (58 atoms, 6 steps) on 16 vCPUs (AMD EPYC), summing to 4.2 min.", "r²SCAN single point, 10 runs: from 16 s (57 atoms, 25 k-points) to 3.9 min (57 atoms, 200 k-points) on 16 vCPUs (AMD EPYC), summing to 11 min.", "r²SCAN single point (29 atoms, 50 k-points): 27 s on 4 vCPUs (AMD EPYC).", "Together these used 4.4 vCPU-hours.", "Its runs, timed or not, include those on the perfect crystal, but not any shared ones behind its element's energy."]}}